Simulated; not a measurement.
{"formula": "YScCTe", "space_group": "P-3m1", "property": "relaxed structure and formation energy", "method": {"name": "r²SCAN", "program": "dft", "known_error": "On compounds other than oxides and halides in our tests, it missed measured formation enthalpies by 0.06 eV per atom and volumes by 1.6% on average. Its competing phases and elements may have used any of our builds. Put on one zero, their energies agreed within 0.13 meV per atom in nine of ten, but about one magnetic run in fifty ended in another state."}, "notes": ["A learned potential took the relaxation's first steps, and DFT finished it. No distortion of lower symmetry was looked for, except any that an order of spins or orbitals brings, so the crystal may be unstable against one.", "The values with spin–orbit coupling rest on a further run, with no atom moved. All the others leave it out.", "The hull is built from a list of measured and predicted phases of these elements, in the same method. Most of those were relaxed by a learned potential and then loosely by DFT, which in a few left the potential's cell as it was.", "In our tests the cohesive energies of 22 transition metals missed by 0.4 eV per atom on average, and a compound carries its elements' errors in proportion.", "The states at the Fermi level are averaged over about 0.1 eV.", "A label such as C1 counts that element's sites, in the structure's order.", "Our list of phases has no other structure of this formula, so none was compared."], "values": {"formation_energy_eV_per_atom": -1.03, "energy_above_hull_meV_per_atom": 66, "cohesive_energy_eV_per_atom": 5.54, "band_gap_eV": 0.0, "states_at_fermi_level_per_eV_per_atom": 0.14, "unenhanced_sommerfeld_coefficient_mJ_per_K2_per_mol_of_atoms": 0.32, "density_g_per_cm3": 5.58, "volume_Å3_per_atom": 20.34, "magnetic_order": "none", "formation_energy_with_spin_orbit_eV_per_atom": -1.027, "band_gap_with_spin_orbit_eV": 0.0, "states_at_fermi_level_with_spin_orbit_per_eV_per_atom": 0.14, "dimensions_of_bonding": 3, "is_polar": false, "nearest_neighbours_Å": {"Sc–C": 2.45, "Y–C": 2.53, "Sc–Te": 2.95}, "neighbours": {"Y": "3 C at 2.53 Å, 3 Te at 3.11 Å and 3 Y at 3.42 Å [YC₃Te₃ octahedron, angles 74 to 95°]", "Sc": "3 C at 2.45 Å, 3 Te at 2.95 Å and 3 Sc at 3.17 Å [ScC₃Te₃ octahedron, angles 78 to 99°]", "C1": "6 Y at 2.53 Å", "C2": "6 Sc at 2.45 Å", "Te": "3 Sc at 2.95 Å and 3 Y at 3.11 Å"}, "lowest_mixture_of_other_formulas": [{"formula": "Sc4C3", "space_group": "I-43d", "share_of_atoms": 0.438, "formation_energy_eV_per_atom": -0.641, "structure_is_from": "the Materials Project"}, {"formula": "Y5Te6", "space_group": "C2/m", "share_of_atoms": 0.393, "formation_energy_eV_per_atom": -1.653, "structure_is_from": "Alexandria"}, {"formula": "Y2C2Te", "space_group": "Cmcm", "share_of_atoms": 0.134, "formation_energy_eV_per_atom": -0.952, "structure_is_from": "our own calculations"}, {"formula": "Y2CTe", "space_group": "P6_3/mmc", "share_of_atoms": 0.036, "formation_energy_eV_per_atom": -1.092, "structure_is_from": "OQMD"}], "energy_above_that_mixture_meV_per_atom": 66}, "structure": {"cell": {"a": 3.729, "c": 13.513}, "sites": [["Y", "2d", "1/3", "2/3", 0.0982], ["Sc", "2d", "1/3", "2/3", 0.4138], ["C", "1a", 0, 0, 0], ["C", "1b", 0, 0, 0.5], ["Te", "2d", "1/3", "2/3", 0.7356]], "relaxed_in": "r²SCAN", "before_relaxation": {"source": "a calculated one from the Open Quantum Materials Database", "space_group": "P-3m1", "cell": {"a": 3.71, "c": 13.634}, "sites": [["Y", "2d", "1/3", "2/3", 0.0973], ["Sc", "2d", "1/3", "2/3", 0.4143], ["C", "1a", 0, 0, 0], ["C", "1b", 0, 0, 0.5], ["Te", "2d", "1/3", "2/3", 0.736]]}}, "notes_on_the_results": {"notes": ["Through its 3 C and 3 Te, Y shares a face with 1 Sc, edges with 9 Y, and corners with 3 Y (Y–C–Y 180°) and 6 Sc. Through its 3 C and 3 Te, Sc shares a face with 1 Y, edges with 9 Sc, and corners with 6 Y and 3 Sc (Sc–C–Sc 180°).", "The formation energy is relative to hcp Y (ferromagnetic in r²SCAN, unlike the real metal; the moments lower that metal by about 40 meV per Y atom), hcp Sc (ferromagnetic in r²SCAN, unlike the real metal; the moments lower that metal by about 40 meV per Sc atom), graphite and trigonal Te.", "No lower state came from starting with parallel spins.", "Its electrons could fill whole bands, but these overlap the next by at least 0.83 eV."]}, "run_times": {"relaxation_and_ground_state": ["The learned potential PET-MAD, first guess at the structure, which DFT may not use (8 atoms): 12 s on 4 vCPUs (AMD EPYC).", "r²SCAN single point, 5 runs (8 atoms): from 8 s (225 k-points, light settings) to 19 s (676 k-points) on 4 vCPUs (Intel Xeon), summing to 65 s.", "r²SCAN relaxation, 2 runs (8 atoms): 12 s (300 k-points, 6 steps) and 13 s (676 k-points, 5 steps) on 16 vCPUs (Intel Xeon).", "r²SCAN single point with band energies (8 atoms, 324 k-points, bands at 165 k-points): 7 s on 16 vCPUs (Intel Xeon).", "r²SCAN single point with density of states (8 atoms, 144 k-points, 1,152-point k-mesh for the density of states): 19 s on 4 vCPUs (Intel Xeon).", "r²SCAN+SOC single point with density of states (8 atoms, 144 k-points, 1,152-point k-mesh for the density of states): 13 s on 16 vCPUs (Intel Xeon).", "Together these used 18 vCPU-minutes."]}}